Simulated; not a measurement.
{"series": "The resistivity of Mg in place of an atom in conductors for wiring", "what_changes": "the conductor, and the site in a compound", "about": "These values are gathered from the members' own records, and the series may have further members that aren't given here. A pair of members is compared in the methods that have both. The methods disagree on it if two put it in opposite orders, each by more than any stated margin, and it's otherwise too close to tell if one is within that margin. Signs are counted likewise. A percentage is null where the mean size is within the margin. Agreement between methods doesn't show that they're right.", "quantities": [{"quantity": "the added resistivity in the dilute limit, in µΩ·cm per at.%, as a mean over directions", "methods_and_checks": ["The cold residual resistivity of a lone relaxed defect, by plane-wave PAW DFT, with no spin–orbit coupling. This method passed its lab check on elemental metals. The main method differed from the measured residual resistivities of 67 solutes and vacancies, in 12 elemental metals, by 30% on average, where our limit for passing is 35%. The 6 vacancies were off by a factor of 1.6 on average (5 too high), and the 12 solutes in cobalt by a factor of 1.6 on average (11 too low). The worst was a magnetic solute, too low by a factor of 4.9 in r²SCAN, but within a quarter in three other functionals. The main method differed from 6 less certain values, among them Ru's only two, by a factor of 2.3 on average. We found no measurement for Rh, Ir or a compound."], "members": [{"member": "Cu: Mg on the Cu site", "r²SCAN": 0.687, "PBEsol": 0.68, "RPBE": 0.595, "LAK": 0.6}, {"member": "Al3Sc: Mg on the Al site", "r²SCAN": 1.87, "PBEsol": 1.8, "RPBE": 1.79, "LAK": 1.92}, {"member": "Al3Sc: Mg on the Sc site", "r²SCAN": 7.26, "PBEsol": 7.82, "RPBE": 7.57, "LAK": 7.05}, {"member": "CoSi2: Mg on the Co site", "note": "In r²SCAN it's only metastable, since the same atoms are 0.69 eV lower as a pair: Mg on one of Si's sites, near Si on the Co site.", "r²SCAN": 12.4, "PBEsol": 11.5, "RPBE": 11.9, "LAK": 13.4}, {"member": "CoSi2: Mg on the Si site", "r²SCAN": 7.64, "PBEsol": 7.12, "RPBE": 7.19, "LAK": 8.0}, {"member": "CuAl2: Mg on the Al site", "r²SCAN": 2.46, "PBEsol": 2.27, "RPBE": 2.23, "LAK": 2.56}, {"member": "CuAl2: Mg on the Cu site", "note": "In r²SCAN it lies 0.8 eV above two separate defects, Mg on the Al site and Al on the Cu site, so it's probably only metastable against parting into those.", "r²SCAN": 2.12, "PBEsol": 1.9, "RPBE": 1.72, "LAK": 2.12}, {"member": "Ir: Mg on the Ir site", "note": "Spin–orbit coupling, which these values lack, raises the small cell's by 16%.", "r²SCAN": 3.83, "PBEsol": 3.8, "RPBE": 3.84, "LAK": 3.93}, {"member": "Mo: Mg on the Mo site", "note": "Its r²SCAN energy of formation is about 0.3 eV lower than in the small cell, and so may not have converged.", "r²SCAN": 4.15, "PBEsol": 3.92, "RPBE": 4.08, "LAK": 4.55}, {"member": "NiAl: Mg on the Al site", "r²SCAN": 0.816, "PBEsol": 0.765, "RPBE": 0.776, "LAK": 0.881}, {"member": "NiAl: Mg on the Ni site", "r²SCAN": 3.1, "PBEsol": 2.91, "RPBE": 2.85, "LAK": 3.3}, {"member": "NiSi: Mg on the Ni site", "r²SCAN": 14.7, "PBEsol": 13.8, "RPBE": 13.7, "LAK": 15.2}, {"member": "NiSi: Mg on the Si site", "r²SCAN": 6.28, "PBEsol": 6.0, "RPBE": 6.2, "LAK": 6.39}, {"member": "Rh: Mg on the Rh site", "r²SCAN": 3.06, "PBEsol": 3.1, "RPBE": 3.11, "LAK": 3.06}, {"member": "Ru: Mg on the Ru site", "r²SCAN": 6.68, "PBEsol": 6.72, "RPBE": 6.75, "LAK": 6.72}, {"member": "RuAl: Mg on the Al site", "r²SCAN": 0.381, "PBEsol": 0.359, "RPBE": 0.37, "LAK": 0.419}, {"member": "RuAl: Mg on the Ru site", "r²SCAN": 6.83, "PBEsol": 6.78, "RPBE": 6.88, "LAK": 7.02}, {"member": "Ta: Mg on the Ta site", "r²SCAN": 5.33, "PBEsol": 4.99, "RPBE": 5.34, "LAK": 6.25}, {"member": "TiSi2: Mg on the Si site", "r²SCAN": 13.3, "PBEsol": 13.2, "RPBE": 13.4, "LAK": 13.1}, {"member": "TiSi2: Mg on the Ti site", "r²SCAN": 29.8, "PBEsol": 31.0, "RPBE": 30.0, "LAK": 28.9}, {"member": "Al3Ti: Mg on the Al site 2b", "r²SCAN": 2.59, "PBEsol": 2.57, "RPBE": 2.57, "LAK": 2.56}, {"member": "Al3Ti: Mg on the Al site 4d", "r²SCAN": 2.94, "PBEsol": 2.97, "RPBE": 3.01, "LAK": 2.92}, {"member": "Al3Ti: Mg on the Ti site", "r²SCAN": 36.9, "PBEsol": 37.4, "RPBE": 37.3, "LAK": 36.3}, {"member": "Al3Zr: Mg on the Al site 4c", "r²SCAN": 2.71, "PBEsol": 2.64, "RPBE": 2.69, "LAK": 2.77}, {"member": "Al3Zr: Mg on the Al site 4d", "r²SCAN": 2.52, "PBEsol": 2.5, "RPBE": 2.53, "LAK": 2.55}, {"member": "Al3Zr: Mg on the Al site 4e", "r²SCAN": 3.09, "PBEsol": 3.02, "RPBE": 3.07, "LAK": 3.09}, {"member": "Al3Zr: Mg on the Zr site", "r²SCAN": 32.3, "PBEsol": 32.7, "RPBE": 32.2, "LAK": 31.3}, {"member": "Al: Mg on the Al site", "r²SCAN": 0.495, "PBEsol": 0.457, "RPBE": 0.462, "LAK": 0.474}, {"member": "Co: Mg on the Co site"}, {"member": "CoAl: Mg on the Al site"}, {"member": "CoAl: Mg on the Co site"}, {"member": "CuAl: Mg on the Al site 2d", "r²SCAN": 2.01, "PBEsol": 1.85, "RPBE": 1.83, "LAK": 2.03}, {"member": "CuAl: Mg on the Al site 4i (number 1)", "r²SCAN": 2.09, "PBEsol": 1.9, "RPBE": 1.99, "LAK": 2.09}, {"member": "CuAl: Mg on the Al site 4i (number 2)", "r²SCAN": 1.54, "PBEsol": 1.41, "RPBE": 1.45, "LAK": 1.54}, {"member": "CuAl: Mg on the Cu site 2a", "note": "The small cell's value is 16% lower, so the large one's may not have converged. In r²SCAN it lies 0.4 eV above two separate defects, Mg on the Al site 4i (number 1) and Al on the Cu site 2a, so it's probably only metastable against parting into those.", "r²SCAN": 2.56, "PBEsol": 2.42, "RPBE": 2.26, "LAK": 2.46}, {"member": "CuAl: Mg on the Cu site 4i (number 1)", "note": "In r²SCAN it lies 0.4 eV above two separate defects, Mg on the Al site 4i (number 1) and Al on the Cu site 4i (number 1), so it's probably only metastable against parting into those.", "r²SCAN": 2.25, "PBEsol": 2.14, "RPBE": 2.02, "LAK": 2.18}, {"member": "CuAl: Mg on the Cu site 4i (number 2)", "note": "In r²SCAN it lies 0.2 eV above two separate defects, Mg on the Al site 4i (number 1) and Al on the Cu site 4i (number 2), so it's probably only metastable against parting into those.", "r²SCAN": 2.07, "PBEsol": 1.95, "RPBE": 1.84, "LAK": 1.99}, {"member": "IrAl: Mg on the Al site", "note": "The small cell's value is 28% higher, so the large one's may not have converged. Spin–orbit coupling, which these values lack, raises the small cell's by 16%.", "r²SCAN": 0.802, "PBEsol": 0.717, "RPBE": 0.689, "LAK": 0.925}, {"member": "IrAl: Mg on the Ir site", "note": "Spin–orbit coupling, which these values lack, raises the small cell's by 117%.", "r²SCAN": 4.99, "PBEsol": 4.81, "RPBE": 4.83, "LAK": 5.35}, {"member": "Mo3Al: Mg on the Al site", "r²SCAN": 0.927, "PBEsol": 0.828, "RPBE": 0.928, "LAK": 1.2}, {"member": "Mo3Al: Mg on the Mo site", "r²SCAN": 41.0, "PBEsol": 43.1, "RPBE": 41.7, "LAK": 37.8}, {"member": "Nb: Mg on the Nb site", "r²SCAN": 4.47, "PBEsol": 4.34, "RPBE": 4.47, "LAK": 4.76}, {"member": "Ni2Al3: Mg on the Al site 1a", "r²SCAN": 1.84, "PBEsol": 1.73, "RPBE": 1.78, "LAK": 1.83}, {"member": "Ni2Al3: Mg on the Al site 2d", "r²SCAN": 2.47, "PBEsol": 2.31, "RPBE": 2.36, "LAK": 2.49}, {"member": "Ni2Al3: Mg on the Ni site", "r²SCAN": 7.96, "PBEsol": 7.15, "RPBE": 7.09, "LAK": 7.35}, {"member": "Ni3Al: Mg on the Al site"}, {"member": "Ni3Al: Mg on the Ni site"}, {"member": "RhAl: Mg on the Al site", "r²SCAN": 0.738, "PBEsol": 0.703, "RPBE": 0.713, "LAK": 0.763}, {"member": "RhAl: Mg on the Rh site", "r²SCAN": 7.89, "PBEsol": 7.76, "RPBE": 7.83, "LAK": 8.41}, {"member": "Ru2Al3: Mg on the Al site 2a", "r²SCAN": 2.05, "PBEsol": 1.92, "RPBE": 1.95, "LAK": 2.18}, {"member": "Ru2Al3: Mg on the Al site 4e", "r²SCAN": 4.27, "PBEsol": 4.05, "RPBE": 4.14, "LAK": 4.52}, {"member": "Ru2Al3: Mg on the Ru site", "r²SCAN": 31.8, "PBEsol": 31.3, "RPBE": 32.1, "LAK": 32.6}, {"member": "TiAl: Mg on the Al site"}, {"member": "TiAl: Mg on the Ti site"}, {"member": "W: Mg on the W site", "note": "Spin–orbit coupling, which these values lack, raises the small cell's by 50%.", "r²SCAN": 6.39, "PBEsol": 5.26, "RPBE": 5.9, "LAK": 12.5}, {"member": "Ag: Mg on the Ag site", "r²SCAN": 0.556, "PBEsol": 0.519, "RPBE": 0.473, "LAK": 0.6}, {"member": "Au: Mg on the Au site", "note": "Spin–orbit coupling, which these values lack, raises the small cell's by 15%.", "r²SCAN": 1.32, "PBEsol": 1.3, "RPBE": 1.22, "LAK": 1.32}, {"member": "Ni: Mg on the Ni site"}, {"member": "Pd: Mg on the Pd site"}, {"member": "Pt: Mg on the Pt site"}, {"member": "V: Mg on the V site"}]}]}